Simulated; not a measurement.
{"formula": "Ac5As2O10Cl", "space_group": "C2/m", "property": "spin–orbit splittings at the band edges", "method": {"name": "r²SCAN with spin–orbit coupling", "program": "dft", "known_error": "In our tests on 11 semiconductors with no atom heavier than tellurium, r²SCAN's split-off energies were typically 5% under the measured ones (in Carrier and Wei, arXiv:cond-mat/0403409), while its gaps are usually too narrow, and its spin splittings have had only one test against measurement (Sakano et al., arXiv:1205.3005)."}, "notes": ["The bands, and so the gap, were made self-consistent with spin–orbit coupling, with no atom moved.", "The crystal has an inversion, which with time reversal keeps every level twofold, so no band's spins are split.", "Coordinates of k are in the reciprocal axes of the conventional cell.", "The remaining notes are on the crystal's structure and ground state.", "The gap in r²SCAN is typically 20 to 30% too narrow, by our tests."], "values": {"r²SCAN_gap_without_the_coupling_eV": 3.84, "r²SCAN_gap_with_the_coupling_eV": 3.83, "valence_top_at": "zone-boundary point k = (0.5, 0.5, 0)", "conduction_bottom_at": "Γ", "valence_spin_splitting_meV": 0, "valence_spin_splitting_coefficient_α_eV_Å": 0, "conduction_spin_splitting_meV": 0, "conduction_spin_splitting_coefficient_α_eV_Å": 0}, "structure": {"cell": {"a": 13.208, "b": 5.905, "c": 9.631, "beta": 118.27}, "sites": [["Ac", "2a", 0, 0, 0], ["Ac", "4i", 0.246, 0, 0.8604], ["Ac", "4i", 0.4954, 0, 0.7035], ["As", "4i", 0.2191, 0, 0.3834], ["O", "4i", 0.3501, 0, 0.3758], ["O", "8j", 0.1197, 0.2555, 0.9179], ["O", "8j", 0.1444, 0.2282, 0.2518], ["Cl", "2c", 0, 0, 0.5]], "relaxed_in": "r²SCAN", "starting_structure": "a guess, made by putting other elements into another crystal's structure, and relaxing or resizing it with learned potentials"}, "ground_state": {"method": "r²SCAN", "program": "dft", "energy_above_hull_meV_per_atom": 0, "magnetic_order": "none"}, "notes_on_the_results": {"notes": ["Without the coupling, neither edge is a threefold level that lies clear of the other bands, so no split-off energy is given."]}, "run_times": {"this_property": ["r²SCAN+SOC single point with band energies (18 atoms, 30 k-points, with a search for the band edges over many further k-points): 13 min on 16 vCPUs (Intel Xeon)."]}}